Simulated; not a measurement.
{"formula": "Ga3Bi2", "space_group": "R-3c", "property": "Bader charges", "method": {"name": "r²SCAN+rVV10, with Bader's analysis of the density", "program": "our DFT code", "known_error": "In our tests on over 100 crystals, our DFT code's and VASP's mean charges of an element differed by 0.01 e in the median, and by about 0.3 e at most, in perchlorates, where our DFT code's match a calculation with all the electrons."}, "notes": ["A Bader charge is not an oxidation state: in a salt it's usually smaller, and in an alloy it also counts how the atoms share the space.", "Our own script averages the atoms' charges, and gives any maximum of the density on a bond between two like atoms of a non-metal or metalloid to those atoms.", "Electrons between the atoms, as in an electride, count as an atom's unless the density has a maximum there.", "The values leave out spin–orbit coupling."], "values": {"mean_charges_e": {"Ga": 0.11, "Bi": -0.17}, "mean_basin_volumes_Å3": {"Ga": 21.9, "Bi": 33.3}}, "structure": {"cell": {"a": 7.306, "c": 17.172}, "sites": [["Ga", "18e", 0.2252, 0, 0.25], ["Bi", "12c", 0, 0, 0.1006]], "relaxed_in": "r²SCAN+rVV10", "starting_structure": "a calculated one from the Alexandria database"}, "ground_state": {"method": "r²SCAN+rVV10", "program": "our DFT code", "energy_above_hull_meV_per_atom": 178, "magnetic_order": "none"}, "run_times": {"this_property": ["Our DFT code, r²SCAN+rVV10 single point with Bader charges (10 atoms, 7×7×7 k-mesh): 41 s on 4 vCPUs (Intel Xeon)."]}}